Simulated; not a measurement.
{"formula": "WMoTe3Se", "space_group": "P3m1", "property": "band gap under pressure", "method": {"name": "r²SCAN+rVV10, from cells of slightly less and more volume with the shape and atoms relaxed, at 0 K", "program": "dft", "known_error": "In our tests of r²SCAN on nine mostly stiff crystals without moments, the gap's dE/d ln V was on average 1.0 eV from the measured one and its dE/dP 7 meV per GPa, though a soft crystal's error per GPa can be many times that."}, "notes": ["Its molecules, chains or layers are only weakly bound to one another, so the modulus, and any slope per GPa, is rough.", "The remaining notes are on the crystal's structure and ground state.", "The ground state's two gaps alone don't show whether spin–orbit coupling has inverted the bands.", "With spin–orbit coupling a gap in r²SCAN+rVV10 is usually too narrow, unless the bands are inverted, so it needn't be nearer the real one than the gap without."], "caution": "Some of these results are doubtful; see the notes after them.", "values": {"gap_slope_with_pressure_meV_per_GPa": 38.3, "gap_slope_with_log_volume_eV": -1.35, "least_direct_gap_slope_with_log_volume_eV": -1.35, "hydrostatic_bulk_modulus_GPa": 35.2}, "structure": {"cell": {"a": 3.474, "c": 27.92}, "sites": [["W", "1a", 0, 0, 0], ["W", "1b", "1/3", "2/3", 0.2434], ["Mo", "1a", 0, 0, 0.5001], ["Mo", "1b", "1/3", "2/3", 0.7566], ["Te", "1a", 0, 0, 0.1781], ["Te", "1a", 0, 0, 0.3088], ["Te", "1a", 0, 0, 0.6914], ["Te", "1a", 0, 0, 0.8217], ["Te", "1b", "1/3", "2/3", 0.4349], ["Te", "1b", "1/3", "2/3", 0.5653], ["Se", "1b", "1/3", "2/3", 0.0576], ["Se", "1b", "1/3", "2/3", 0.9424]], "relaxed_in": "r²SCAN+rVV10", "starting_structure": "a calculated one from the Alexandria database"}, "ground_state": {"method": "r²SCAN+rVV10", "program": "dft", "energy_above_hull_meV_per_atom": 34, "band_gap_eV": 0.42, "band_gap_with_spin_orbit_eV": 0.17, "magnetic_order": "none"}, "notes_on_the_results": {"notes": ["With 2% less and more volume (steps of 0.02 in ln V), and the shape and atoms relaxed, the pressure changes by +0.79 and −0.62 GPa, which is a bulk modulus of 35.2 GPa. Each 1% of volume changes a by 0.14% and c by 0.71%.", "The r²SCAN+rVV10 gap changes by +26 meV when squeezed and by −28 meV when stretched, so dE/d ln V is −1.35 eV and dE/dP is 38.3 meV per GPa.", "The gap stays direct, so the least direct gap has nearly the same slope.", "Spin–orbit coupling more than halves the gap in r²SCAN+rVV10, so these values, which leave it out, may be far off.", "The remaining notes are on the crystal's structure and ground state.", "In r²SCAN+rVV10, a gap as narrow as this crystal's is often half the real one, or less."]}, "run_times": {"this_property": ["r²SCAN+rVV10 relaxation in a fixed cell, 5 runs (12 atoms, 144 k-points): from 13 s (1 step) to 27 s (5 steps) on 16 vCPUs (AMD EPYC), summing to 1.7 min.", "r²SCAN+rVV10 single point with band energies, 3 runs (12 atoms, 144 k-points): from 10 s to 13 s (both of those: bands at 27 k-points) on 16 vCPUs (AMD EPYC), summing to 35 s.", "Together these used 37 vCPU-minutes."]}}